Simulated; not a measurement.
{"formula": "La2CuTiO6", "space_group": "P2_1/c", "property": "orbital make-up of the electronic states", "method": {"name": "r²SCAN+U (U = 3 eV on Cu and 1.4 eV on Ti), with Löwdin's projections of the states", "program": "our DFT code", "known_error": "In our tests on eleven compounds of Cr to Ni, VASP's U, which acts on other orbitals than our DFT code's, gave the d states 1 to 9 points more of the valence edge, in one made the lowest empty state another band's, and moved the d states' centre up by up to 0.4 eV and the anion's p down by up to 0.6 in the five where those were compared, while another choice of orbitals often changes a share by 10 to 60% of itself."}, "notes": ["Our DFT code projects the states on free atoms' orbitals, made orthogonal by Löwdin's method, and our own script averages over energy, so counts and shares are approximate.", "A shell's centre is the mean energy of the middle 80% of its filled states, over all its element's atoms, and its marks are the means around their 10% and 90% points. Its count includes its share of the bonds, so a formally empty shell has one too.", "What a shell has below the lowest energy that is counted, as in the 2s bands of N, O and F, is left out, so its count can be short.", "Energies are from the valence-band top, and states are counted down to −12 eV. A shell may have gaps between its marks, so its centre is a mean and needn't be a level. Weight in a distant band can pull a mark far out, and the centre too.", "The U lowers the filled states of the shell that it acts on and raises the empty ones, so these figures depend on its size.", "The shares of the highest filled and the lowest empty state are means over any states that are degenerate with them. Those within 0.3 eV can differ, since a flatter band nearby can outweigh that state.", "The rest of the states lies in shells that aren't named, such as most elements' outer s, or in no orbital, as between the atoms. Most metals' empty p shells aren't projected on, so their neighbours' counts and shares take in part of that weight.", "The d shell of La is wide enough to take in part of the neighbours' states, so its weight in the filled states can be too high.", "The f shell of La is empty in the free atom, so its count is mixed in from other states, and its weight in the filled states depends much on the projection.", "The remaining notes are on the crystal's structure and ground state.", "In our tests on ten oxides and oxychlorides of divalent Cu, the gap in r²SCAN with a U missed measured ones by 0.4 eV on average, and was from 1.0 too narrow to 0.4 too wide.", "r²SCAN+U can choose the wrong magnetic order, or give one to a crystal that really has none."], "caution": "The crystal's structure or ground state is in some doubt; see the notes after the results.", "structure": {"cell": {"a": 5.62, "b": 5.742, "c": 9.466, "beta": 126.04}, "sites": [["La", "4e", 0.2569, 0.0459, 0.7497], ["Cu", "2a", 0, 0, 0], ["Ti", "2d", 0.5, 0, 0.5], ["O", "4e", 0.17, 0.0218, 0.2486], ["O", "4e", 0.2621, 0.6918, 0.0416], ["O", "4e", 0.35, 0.2198, 0.0427]], "relaxed_in": "r²SCAN+U (U = 3 eV on Cu and 1.4 eV on Ti)", "starting_structure": "a calculated one from the Materials Project"}, "values": {"filled_shells": {"La 5d": {"electrons_per_atom": 1.1, "centre_eV": -3.08, "lower_mark_eV": -4.7, "upper_mark_eV": -1.5}, "La 4f": {"electrons_per_atom": 0.2, "centre_eV": -2.07, "lower_mark_eV": -4.0, "upper_mark_eV": -1.0}, "Cu 3d": {"electrons_per_atom": 9.2, "centre_eV": -3.63, "lower_mark_eV": -5.3, "upper_mark_eV": -1.2}, "Ti 3d": {"electrons_per_atom": 1.9, "centre_eV": -3.41, "lower_mark_eV": -4.8, "upper_mark_eV": -1.7}, "O 2p": {"electrons_per_atom": 4.9, "centre_eV": -2.51, "lower_mark_eV": -4.5, "upper_mark_eV": -0.9}}, "shares_within_0.3_eV_of_the_valence_band_top_percent": {"O 2p": 63, "Cu 3d": 30, "Ti 3d": 2, "La 5d": 1, "La 4f": 1, "the rest": 3}, "shares_within_0.3_eV_of_the_conduction_band_bottom_percent": {"Cu 3d": 65, "O 2p": 22, "Ti 3d": 6, "La 5d": 1, "La 4f": 1, "the rest": 5}, "shares_of_the_highest_filled_state_percent": {"O 2p": 68, "Cu 3d": 27, "La 4f": 1, "La 5d": 1, "the rest": 3}, "shares_of_the_lowest_empty_state_percent": {"Cu 3d": 65, "O 2p": 18, "Ti 3d": 10, "La 4f": 1, "La 5d": 1, "the rest": 6}}, "ground_state": {"method": "r²SCAN+U", "program": "our DFT code", "energy_above_hull_meV_per_atom": 17, "magnetic_order": "antiferromagnetic"}, "notes_on_the_results": {"notes": ["The remaining notes are on the crystal's structure and ground state.", "The electrons with a U may settle in several states, and this is the lowest that a search found in this cell."]}, "run_times": {"this_property": ["Our DFT code, r²SCAN+U single point with density of states (40 atoms, 45 k-points, 360-point k-mesh for the density of states, spin-polarised): 4.5 min on 16 vCPUs (AMD EPYC)."]}}